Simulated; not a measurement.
{"formula": "GaPO4", "space_group": "P2_1", "property": "Bader charges", "method": {"name": "r²SCAN, with Bader's analysis of the density", "program": "our DFT code", "known_error": "In our tests on over 100 crystals, our DFT code's and VASP's mean charges of an element differed by 0.01 e in the median, and by about 0.3 e at most, in perchlorates, where our DFT code's match a calculation with all the electrons."}, "notes": ["A Bader charge is not an oxidation state: in a salt it's usually smaller, and in an alloy it also counts how the atoms share the space.", "Our own script averages the atoms' charges, and gives any maximum of the density on a bond between two like atoms of a non-metal or metalloid to those atoms.", "The remaining notes are on the crystal's structure and ground state.", "The gap in r²SCAN is typically 20 to 30% too narrow, by our tests."], "caution": "The crystal's structure or ground state is in some doubt; see the notes after the results.", "structure": {"cell": {"a": 4.901, "b": 8.32, "c": 5.043, "beta": 118.84}, "sites": [["Ga", "2a", 0.0583, 0, 0.3343], ["P", "2a", 0.2652, 0.6251, 0.316], ["O", "2a", 0.0722, 0.5022, 0.3836], ["O", "2a", 0.1271, 0.7916, 0.2869], ["O", "2a", 0.2591, 0.5747, 0.0204], ["O", "2a", 0.3951, 0.1273, 0.4309]], "relaxed_in": "r²SCAN", "starting_structure": "a calculated one from the Alexandria database"}, "values": {"mean_charges_e": {"Ga": 2.09, "P": 3.92, "O": -1.5}, "mean_basin_volumes_Å3": {"Ga": 8.7, "P": 2.7, "O": 18.2}}, "ground_state": {"method": "r²SCAN", "program": "our DFT code", "energy_above_hull_meV_per_atom": 22, "magnetic_order": "none"}, "notes_on_the_results": {"notes": ["The basins leave out 6% of the cell, where the density is under 0.001 electrons per bohr³.", "The remaining notes are on the crystal's structure and ground state.", "The crystal lies 22 meV per atom above another structure of this formula, a measured one (COD 1518035) in space group P3_121."]}, "run_times": {"this_property": ["Our DFT code, r²SCAN single point with Bader charges (12 atoms, 256 k-points): 51 s on 4 vCPUs (Intel Xeon)."]}}